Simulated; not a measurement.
{"film": "amorphous In–Ga–Zn oxide (In:Ga:Zn = 2:1:2)", "defect": "one H in an oxygen vacancy", "method": "Plane-wave PAW DFT in VASP 6.6.1, with the potentials In_d, Ga_d_GW, Zn, O and H, at 450 eV, in a periodic amorphous cell of about 72 metal atoms, made self-consistent at the one k-point (¼, ¼, ¼). Each run begins with a rough one in PBEsol, which in a charged cell gives a BRMIX warning, as it starts from neutral atoms. Every run is a single point at a structure that r²SCAN relaxed in our DFT code, in a cell that a learned potential had quenched. A defect's structure is a minimum from a search about one site. It needn't be the lowest there, nor its charge the stable one. The cell has one defect for about 100 O, and a uniform background cancels any charge. Its O are matched to the perfect film's by the least movement, which also names any vacant site, and a distance from the defect is from the nearest of that site and its H. r²SCAN and LAK are meta-GGAs, and HSE06 is a screened hybrid. A hyperfine coupling, as ESR or ENDOR sees it, is between the cell's one unpaired electron and a nucleus, with the atoms at rest, scalar relativity and no spin–orbit coupling. It has an isotropic (Fermi contact) part and a dipolar one, and its principal values include both. The core's polarisation is included for O, and left out for the metals. The nuclear g-factors are 5.586 for ¹H, −0.758 for ¹⁷O, 1.231 for ¹¹⁵In, 1.344 for ⁶⁹Ga and 0.350 for ⁶⁷Zn, from PySCF's table. An atom's spin is that within its own sphere, so the atoms' spins add up to less than one, and H's small sphere holds only about 37% of a neutral H atom's. The spread is the share of the atoms over which the spin lies, by the participation ratio of their spins' sizes. The pattern's standard deviation is that in field of all the ESR lines together, resolved splittings included, from the couplings of all the cell's In, Ga and H, taken as those isotopes, over all directions, at a g of 2 and in a much greater field. It isn't one line's width, and where one nucleus gives most of it, ESR may see separate lines. In, Ga and Zn count as bonded to O within 2.65, 2.35 and 2.5 Å, and to H within 2.45, 2.2 and 2.25, and H to O within 1.3.", "film's_making": "The film is modelled by 7 cubic, periodic and stoichiometric cells of 161 atoms, with no surface and no hydrogen of their own. A learned potential cooled each from a melt, at 10 K/ps from 1,900 to 700 K, at no pressure. 1 more of this film's cells was dropped for beginning to crystallise. r²SCAN relaxed the cells to zero pressure, though a cube keeps a shear stress of about 1 GPa, and aged them: it put a vacancy (neutral, and +2) or a proton at each O, or a hydride beside each metal atom, relaxed, undid that and relaxed again, and kept any form that was over 0.04 eV lower with no O–O or metal–metal bond. A wider search can still find lower ones. A sputtered or ALD film isn't made so, and its structure may differ.", "known_errors": "Such a form is almost never the stable one, and many sites have none. Of about 2,100, 99% lay over the mean of the two neighbouring charges in HSE06, and a neutral H atom by 1.7 to 3.2 eV. In eight small radicals in r²SCAN, each element's largest principal values were on average within 3% of those of PySCF with all electrons. In another, whose spin lies in a p orbital of O, r²SCAN's isotropic part there was 50% too large, and HSE06's 4%. At a Zn with spin in its d shell, the core's term that is left out can exceed the isotropic coupling. In six defects' cells in r²SCAN, four k-points moved the largest isotropic coupling by at most 3%, though in three the gap closed, so a larger cell, which wasn't tried, might not hold the electron so. LAK's and HSE06's values are at r²SCAN's structure, and would differ at their own. No second code has repeated a film.", "lab_check": "Against the largest principal values at ten nuclei, of interstitial Zn in ZnSe, H in CaF₂, muonium in MgO and the radicals ZnH, GaO and InO, HSE06's median miss was 5%, with eight within 30%, which passes our bars of 15% and three quarters. r²SCAN's was 5%, and LAK's 6%. But the only Ga and In among them, in GaO and InO, were 46 and 68% too small in HSE06, 30 and 44% in r²SCAN, and 10 and 12% in LAK. We found no measured coupling of a vacancy, or in a film.", "series": "Hyperfine couplings: single H atoms in oxygen vacancies in amorphous In–Ga–Zn oxide (In:Ga:Zn = 2:1:2)", "cell": {"name": "cell 3, site 140", "atoms_with_no_defect": "In28 Ga14 Zn28 O91", "side_Å": 12.62, "film's_density_g/cm³": 6.03}, "charge": "0", "hydrogen_is": "H on metal", "metals_about_the_vacant_site_in_the_perfect_film": "In2Zn2", "atoms_within_4_Å_of_the_defect_or_described_below,_by_their_numbers_in_this_cell,_xyz_in_Å": "the vacant site: -0.16 -0.03 -0.46; H 160: 0.00 0.00 0.00; Zn 58: 0.47 -1.78 -0.28; In 23: -1.40 0.85 1.02; O 89: 0.22 -1.02 -2.11; In 26: 1.38 1.72 -0.36; Zn 47: -1.70 -0.45 -2.20; O 93: -2.44 0.91 -0.95; O 146: -0.28 -0.47 2.50; O 145: 0.20 2.04 -2.13; O 130: 2.32 0.63 1.20; O 157: 0.11 2.35 1.32; Ga 39: 1.03 0.58 -2.84; Ga 30: 1.60 -0.67 2.36; O 122: 1.78 -2.20 1.16; O 77: -0.81 -3.01 0.56; O 124: 2.63 0.62 -1.89; O 113: -2.79 -0.69 1.49; Zn 69: -1.43 -2.05 2.10; O 92: -2.82 -1.81 -1.46; Zn 46: -3.71 -0.66 -0.29; Zn 61: -0.20 -2.38 -3.52; Ga 37: -2.90 2.65 -1.39; Ga 35: 1.93 -3.76 -1.01; In 0: 4.43 -5.57 1.38; In 6: 4.36 -5.12 -1.81; O 74: 2.64 -4.10 -2.70", "about_this_form": ["This form is a separate and much higher structure, and not the next lower charge's form with one electron fewer.", "In r²SCAN this form's highest filled level lies over the conduction edge or within 0.3 eV of it, so in a larger cell the band may take its electrons."], "electrons": "one more than O²⁻, OH⁻, H⁻ and H₂ need", "spin's_spread": {"r²SCAN": 0.042, "LAK": 0.039, "HSE06": 0.035}, "atom_with_the_most_spin_in_its_sphere": {"r²SCAN": "Ga 35", "LAK": "Ga 35", "HSE06": "Ga 35"}, "nuclei,_which_are_any_H_and_the_atoms_with_the_most_spin_or_contact_density": [{"nucleus": "¹H of atom 160", "neighbours_(and_how_many_O_each_metal_has)": "Zn at 1.86 Å (3 O), In at 1.93 Å (5 O), In at 2.23 Å (5 O); nearest O at 2.35 and 2.56 Å", "spin_in_s,_p_and_d": {"r²SCAN": "-0.001 0.000 0.000", "LAK": "-0.001 0.000 0.000", "HSE06": "0.000 0.000 0.000"}, "isotropic_coupling_MHz": {"r²SCAN": -3.1, "LAK": -4.0, "HSE06": -2.0}, "principal_values_MHz": {"r²SCAN": [-0.4, -4.2, -4.8], "LAK": [-1.2, -5.1, -5.8], "HSE06": [0.8, -3.1, -3.7]}}, {"nucleus": "⁶⁹Ga of atom 35", "neighbours": "O at 1.82, 1.86 and 1.89 Å; nearest metal Zn at 2.57 Å", "from_the_defect_Å": 4.32, "in_the_perfect_film": "O at 1.79, 1.83, 1.84 and 1.88 Å; nearest metal In at 2.85 Å", "moved_from_there_Å": 0.27, "spin_in_s,_p_and_d": {"r²SCAN": "0.124 0.116 0.002", "LAK": "0.135 0.124 0.000", "HSE06": "0.135 0.125 0.004"}, "isotropic_coupling_MHz": {"r²SCAN": 2399, "LAK": 2636, "HSE06": 2587}, "principal_values_MHz": {"r²SCAN": [2328, 2329, 2541], "LAK": [2556, 2558, 2795], "HSE06": [2509, 2511, 2741]}}, {"nucleus": "¹⁷O of atom 122", "neighbours_(and_how_many_O_each_metal_has)": "Ga at 1.95 Å (5 O), Zn at 1.99 Å (3 O), Zn at 2.10 Å (6 O), Zn at 2.25 Å (5 O)", "from_the_defect_Å": 3.06, "in_the_perfect_film": "Zn at 1.94 Å (4 O), Ga at 1.96 Å (5 O), Zn at 2.03 Å (6 O), Zn at 2.07 Å (5 O)", "moved_from_there_Å": 0.21, "spin_in_s,_p_and_d": {"r²SCAN": "0.009 0.085 0.000", "LAK": "0.009 0.086 0.000", "HSE06": "0.009 0.085 0.000"}, "isotropic_coupling_MHz": {"r²SCAN": -76, "LAK": -82, "HSE06": -79}, "principal_values_MHz": {"r²SCAN": [-60, -60, -108], "LAK": [-67, -67, -113], "HSE06": [-62, -62, -112]}}, {"nucleus": "¹⁷O of atom 74", "neighbours_(and_how_many_O_each_metal_has)": "Ga at 1.86 Å (4 O), Ga at 1.86 Å (3 O), In at 2.18 Å (6 O)", "from_the_defect_Å": 5.42, "in_the_perfect_film": "Ga at 1.83 Å (4 O), Ga at 1.83 Å (4 O), In at 2.14 Å (6 O)", "moved_from_there_Å": 0.43, "spin_in_s,_p_and_d": {"r²SCAN": "0.007 0.056 0.000", "LAK": "0.007 0.061 0.000", "HSE06": "0.007 0.057 0.000"}, "isotropic_coupling_MHz": {"r²SCAN": -58.9, "LAK": -61.3, "HSE06": -59.7}, "principal_values_MHz": {"r²SCAN": [-47.5, -47.6, -81.7], "LAK": [-49.7, -49.9, -84.2], "HSE06": [-47.7, -48.1, -83.2]}}, {"nucleus": "⁶⁷Zn of atom 58", "neighbours": "O at 1.97, 1.99 and 1.99 Å; H at 1.86 Å; nearest metal Ga at 2.57 Å", "from_the_defect_Å": 1.86, "in_the_perfect_film": "O at 1.93, 1.93, 1.94 and 1.97 Å; nearest metal Ga at 2.86 Å", "moved_from_there_Å": 0.26, "spin_in_s,_p_and_d": {"r²SCAN": "0.006 0.025 0.026", "LAK": "0.006 0.026 0.025", "HSE06": "0.008 0.027 0.025"}, "isotropic_coupling_MHz": {"r²SCAN": 24.1, "LAK": 21.1, "HSE06": 33.0}, "principal_values_MHz": {"r²SCAN": [13.5, 20.6, 38.2], "LAK": [10.1, 17.0, 36.2], "HSE06": [22.3, 28.8, 47.8]}}, {"nucleus": "¹¹⁵In of atom 0", "neighbours": "O at 2.06, 2.06, 2.20, 2.23 and 2.28 Å; nearest metal Zn at 2.98 Å", "from_the_defect_Å": 7.25, "in_the_perfect_film": "O at 2.04, 2.08, 2.23, 2.24 and 2.26 Å; nearest metal Zn at 2.98 Å", "moved_from_there_Å": 0.05, "spin_in_s,_p_and_d": {"r²SCAN": "0.003 0.001 0.000", "LAK": "0.003 0.001 0.000", "HSE06": "0.003 0.001 0.000"}, "isotropic_coupling_MHz": {"r²SCAN": 94.5, "LAK": 74.8, "HSE06": 77.7}, "principal_values_MHz": {"r²SCAN": [92.8, 93.0, 97.7], "LAK": [73.0, 73.2, 78.2], "HSE06": [75.8, 76.0, 81.2]}}, {"nucleus": "¹¹⁵In of atom 6", "neighbours": "O at 2.09, 2.12, 2.13, 2.18, 2.18 and 2.26 Å; nearest metal Ga at 2.89 Å", "from_the_defect_Å": 6.94, "in_the_perfect_film": "O at 2.09, 2.12, 2.14, 2.15, 2.15 and 2.28 Å; nearest metal Ga at 2.85 Å", "moved_from_there_Å": 0.18, "spin_in_s,_p_and_d": {"r²SCAN": "0.002 0.000 0.000", "LAK": "0.002 0.000 0.000", "HSE06": "0.002 0.000 0.000"}, "isotropic_coupling_MHz": {"r²SCAN": 65.8, "LAK": 49.1, "HSE06": 50.3}, "principal_values_MHz": {"r²SCAN": [65.3, 65.4, 66.6], "LAK": [48.7, 48.8, 50.0], "HSE06": [49.8, 50.0, 51.3]}}], "ESR_pattern's_standard_deviation_mT": {"whole": {"r²SCAN": 97.1, "LAK": 106.0, "HSE06": 104.0}, "without_the_nucleus_that_adds_most": {"r²SCAN": 15.4, "LAK": 11.4, "HSE06": 11.3}}, "run_times": ["r²SCAN single point with spin, and hyperfine couplings, in VASP (161 atoms): 2,573 s on 16 vCPUs (AMD EPYC).", "LAK single point with spin, and hyperfine couplings, in VASP (161 atoms): 1,559 s on 16 vCPUs (Intel Xeon).", "HSE06 single point with spin, and hyperfine couplings, in VASP (161 atoms): 2,361 s on 32 vCPUs (AMD EPYC)."]}